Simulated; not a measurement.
{"formula": "SnS2", "space_group": "P-3m1", "property": "effective masses", "method": {"name": "r²SCAN+rVV10 without spin–orbit coupling or phonons, as the bare bands' conductivity masses, averaged over each edge's carriers at 300 K", "program": "The DFT code and BoltzTraP2 26.3.1", "known_error": "In our tests against HSE06 with spin–orbit coupling, r²SCAN's mean masses were 8% off for the electrons of 12 semiconductors and 13% off for the holes of nine, which were mostly too light."}, "notes": ["A carrier's mass is the harmonic mean over directions.", "The distance to the next band is the least at one k-point, among the states within 0.1 eV of the edge.", "Coordinates of k are in the reciprocal axes of the conventional cell.", "The remaining notes are on the crystal's structure and ground state.", "The gap in r²SCAN+rVV10 is typically 20 to 30% too narrow, by our tests."], "values": {"electron_mass_mₑ": 0.46, "electron_masses_by_direction_mₑ": {"in the ab plane": 0.37, "along c": 0.93}, "electron_density_of_states_mass_mₑ": 1.7, "effective_density_of_conduction_states_at_300_K_per_cm3": 5.7e+19, "conduction_bottom_at": "near k = (0, 0.47, 0.31)", "distance_to_the_next_conduction_band_eV": 3.21, "hole_mass_mₑ": 1.2, "hole_masses_by_direction_mₑ": {"in the ab plane": 3.6, "along c": 0.49}, "hole_density_of_states_mass_mₑ": 5.7, "effective_density_of_valence_states_at_300_K_per_cm3": 3.4e+20, "valence_top_at": "near k = (0.09, 0.09, 0)", "distance_to_the_next_valence_band_eV": 0.02}, "structure": {"cell": {"a": 3.661, "c": 5.965}, "sites": [["Sn", "1a", 0, 0, 0], ["S", "2d", "1/3", "2/3", 0.2455]], "relaxed_in": "r²SCAN+rVV10", "starting_structure": "a measured one from the Crystallography Open Database"}, "ground_state": {"method": "r²SCAN+rVV10", "program": "dft", "energy_above_hull_meV_per_atom": 0, "magnetic_order": "none"}, "run_times": {"this_property": ["r²SCAN+rVV10 single point with band energies, 6 runs (3 atoms, 196 k-points): from 2 s (bands at 94 k-points) to 4 s (bands at 320 k-points) on 4 vCPUs (AMD EPYC), summing to 17 s.", "BoltzTraP2, band interpolation and Boltzmann transport (3 atoms, 4 bands, 574 irreducible k-points): 12 s on 4 vCPUs (Intel Xeon).", "Together these used 1.9 vCPU-minutes."]}}